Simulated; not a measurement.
{"formula": "CsAsO3", "space_group": "P2_1/c", "property": "relaxed structure and formation energy", "method": {"name": "r²SCAN", "program": "dft", "known_error": "On oxides and halides in our tests, it missed measured formation enthalpies by 0.07 eV per atom and volumes by 1% on average. Its competing phases and elements may have used any of our builds. Put on one zero, their energies agreed within 0.13 meV per atom in nine of ten, but about one magnetic run in fifty ended in another state."}, "notes": ["A learned potential took the relaxation's first steps, and DFT finished it. No distortion of lower symmetry was looked for, except any that an order of spins or orbitals brings, so the crystal may be unstable against one.", "The hull is built from a list of measured and predicted phases of these elements, in the same method. Most of those were relaxed by a learned potential and then loosely by DFT, which in a few left the potential's cell as it was.", "A label such as O1 counts that element's sites, in the structure's order.", "The formation energy is relative to bcc Cs, black As (not its usual form) and O₂ molecules.", "The gap in r²SCAN is typically 20 to 30% too narrow, by our tests."], "structure": {"cell": {"a": 6.995, "b": 4.503, "c": 14.127, "beta": 113.14}, "sites": [["Cs", "4e", 0.1869, 0.145, 0.4072], ["As", "4e", 0.3595, 0.507, 0.6777], ["O", "4e", 0.1477, 0.1545, 0.1757], ["O", "4e", 0.3646, 0.6707, 0.5751], ["O", "4e", 0.4283, 0.7443, 0.2836]], "relaxed_in": "r²SCAN", "before_relaxation": {"source": "a guess, made by putting other elements into another crystal's structure, and relaxing or resizing it with learned potentials", "space_group": "P2_1/c", "cell": {"a": 6.984, "b": 4.518, "c": 14.167, "beta": 113.2}, "sites": [["Cs", "4e", 0.1884, 0.1501, 0.4081], ["As", "4e", 0.3588, 0.5065, 0.6785], ["O", "4e", 0.1477, 0.1554, 0.1776], ["O", "4e", 0.3618, 0.6706, 0.5758], ["O", "4e", 0.4289, 0.7453, 0.2842]]}}, "values": {"formation_energy_eV_per_atom": -1.674, "energy_above_hull_meV_per_atom": 0, "cohesive_energy_eV_per_atom": 4.09, "band_gap_eV": 4.38, "gap_is_direct": false, "least_direct_gap_eV": 4.43, "density_g_per_cm3": 4.15, "volume_Å3_per_atom": 20.46, "magnetic_order": "none", "dimensions_of_bonding": 3, "is_polar": false, "nearest_neighbours_Å": {"As–O": 1.64, "Cs–O": 3.07}, "neighbours": {"Cs": "7 O at 3.07 to 3.39 Å [3 more O at 3.94 to 4.05 Å]", "As": "4 O (2 at 1.64, 1 at 1.77 and 1 at 1.78 Å) [AsO₄ tetrahedron, angles 103 to 121°]", "O1": "1 As at 1.64 Å and 3 Cs (1 at 3.09, 1 at 3.16 and 1 at 3.17 Å)", "O2": "1 As at 1.64 Å and 3 Cs (1 at 3.07, 1 at 3.16 and 1 at 3.23 Å)", "O3": "2 As at 1.77 and 1.78 Å (125° apart) and 1 Cs at 3.39 Å"}, "lowest_mixture_of_other_formulas": [{"formula": "Cs5As3O10", "space_group": "P2_12_12_1", "share_of_atoms": 0.6, "formation_energy_eV_per_atom": -1.785, "structure_is_by_analogy": true}, {"formula": "CsAs3O8", "space_group": "C2/c", "share_of_atoms": 0.4, "formation_energy_eV_per_atom": -1.452, "structure_is_from": "the Materials Project"}], "energy_above_that_mixture_meV_per_atom": -22}, "notes_on_the_results": {"notes": ["Through its 4 O, As shares corners with 2 As (As–O–As 125°). That count leaves out Cs.", "Another structure of this formula, one from the Materials Project in space group Pbcm, lies 30 meV per atom above the crystal.", "The relaxed crystal is itself among the listed phases, one built by analogy with a form of CsPO₃.", "No moments survive from a start with parallel spins.", "The band gap is indirect, from the zone-boundary point k = (0.5, 0.5, 0) to Γ. The least direct gap lies at Γ. Here k is in the reciprocal axes of the conventional cell."]}, "run_times": {"relaxation_and_ground_state": ["The learned potential PET-MAD, first guess at the structure, which DFT may not use (20 atoms): 11 s on 4 vCPUs (Intel Xeon).", "r²SCAN single point (20 atoms, 24 k-points, spin-polarised): 9 s on 4 vCPUs (AMD EPYC).", "r²SCAN single point (20 atoms, 96 k-points): 14 s on 16 vCPUs (Intel Xeon).", "r²SCAN relaxation (20 atoms, 24 k-points, 6 steps): 18 s on 16 vCPUs (Intel Xeon).", "r²SCAN single point with band energies, 2 runs (20 atoms, 24 k-points): 5 s (bands at 30 k-points) and 14 s (bands at 68 k-points) on 16 vCPUs.", "Together these used 15 vCPU-minutes."]}}